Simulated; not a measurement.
{"formula": "InAl2N3", "space_group": "Cmc2_1", "property": "lattice thermal conductivity", "of": {"temperature_K": 300}, "method": {"name": "the phonons' Boltzmann equation with three-phonon, four-phonon and isotope scattering, and wave-like tunnelling between branches, on forces from r²SCAN", "program": "The DFT code, phono3py 4.13 and FourPhonon 1.3, with our own scripts for the force constants", "known_error": "In our test of r²SCAN near 300 K on 44 crystals that are bonded in three dimensions, it lay typically 13% above single crystals' measured values and 50% above polycrystals', and one in ten was off by a factor of 2."}, "notes": ["In and Al are ordered here on sites with like surroundings, over which a real sample may mix them at random. The conductivity is the ordered model's. Scattering by disorder is left out, so the disordered alloy's may be several times lower, above all where it mixes unlike masses.", "The conductivity is a mean over directions, for the perfect lattice as it is at 0 K, whether or not that survives to this temperature.", "The force constants were fitted to the forces in 118 randomly displaced supercells, with Born charges found by perturbation theory with r²SCAN.", "The strongest bonds set the cubic forces' share, which says little of a loosely held atom.", "The carriers' medians are weighted by the heat that each mode carries, and that of the free path needn't be the product of the other two. These medians follow whichever modes still carry the heat, so more scattering can raise them.", "Branches are counted from the lowest at each wavevector.", "The phonons' mesh has 810 wavevectors, and a listed mode's share of the heat is that of all its equivalent wavevectors together. The modes nearest Γ also stand for the longer waves that the mesh misses, so their shares, and those of the lowest frequencies, depend on the mesh.", "The grains' walls are taken to scatter every phonon. The values by axis within one grain have the bulk crystal's tunnelling.", "Wavevectors q are in the reciprocal axes of the conventional cell.", "The remaining notes are on the crystal's structure and ground state.", "The gap in r²SCAN is typically 20 to 30% too narrow, by our tests."], "values": {"conductivity_W_per_m_K": 64, "conductivity_by_axis_W_per_m_K": {"a": 61, "b": 65, "c": 65}, "isotopically_pure_conductivity_W_per_m_K": 64, "conductivity_in_100_nm_grains_W_per_m_K": 15, "conductivity_by_axis_within_one_100_nm_grain_W_per_m_K": {"a": 13, "b": 14, "c": 19}, "frequency_below_which_heat_is_carried_in_100_nm_grains_cm-1": {"50%": 133, "90%": 369}, "percent_of_heat_by_the_lowest_three_branches_in_100_nm_grains": 50, "lattice_thermal_diffusivity_mm2_per_s": 28, "isochoric_heat_capacity_MJ_per_m3_K": 2.31, "heat_carriers": {"median_free_path_nm": 780, "median_speed_km_per_s": 4.2, "median_lifetime_ps": 180, "percent_of_heat_capacity_that_carries_half_the_heat": 0.43}, "frequency_below_which_heat_is_carried_cm-1": {"50%": 68, "90%": 261}, "percent_of_heat_by_frequency_cm-1": {"0 to 50": 25, "50 to 100": 54, "100 to 150": 9, "150 to 200": 1, "200 to 250": 2, "250 to 300": 3, "300 to 350": 4, "over 350": 3}, "percent_of_heat_by_branch": {"1": 29, "2": 29, "3": 28, "4": 1, "5": 1, "6": 1, "7 to 36": 12}, "modes_that_carry_the_most_heat": [{"branch": 3, "at": "q = (0, 1/9, 0)", "equivalent_wavevectors": 2, "frequency_cm-1": 53, "speed_km_per_s": 7.8, "lifetime_ps": 390, "percent_of_heat": 4.7}, {"branch": 3, "at": "q = (1/5, 1/9, 0)", "equivalent_wavevectors": 4, "frequency_cm-1": 76, "speed_km_per_s": 7.4, "lifetime_ps": 180, "percent_of_heat": 3.5}, {"branch": 3, "at": "q = (1/5, 0, 1/9)", "equivalent_wavevectors": 4, "frequency_cm-1": 76, "speed_km_per_s": 7.1, "lifetime_ps": 190, "percent_of_heat": 3.4}, {"branch": 3, "at": "q = (1/5, 0, 0)", "equivalent_wavevectors": 2, "frequency_cm-1": 57, "speed_km_per_s": 8.0, "lifetime_ps": 260, "percent_of_heat": 3.4}, {"branch": 3, "at": "q = (0, 1/9, 1/9)", "equivalent_wavevectors": 4, "frequency_cm-1": 73, "speed_km_per_s": 6.9, "lifetime_ps": 180, "percent_of_heat": 3.1}, {"branch": 3, "at": "q = (1/5, 1/9, 1/9)", "equivalent_wavevectors": 8, "frequency_cm-1": 90, "speed_km_per_s": 6.7, "lifetime_ps": 100, "percent_of_heat": 2.9}, {"branch": 2, "at": "q = (0, 0, 1/9)", "equivalent_wavevectors": 2, "frequency_cm-1": 31, "speed_km_per_s": 4.2, "lifetime_ps": 730, "percent_of_heat": 2.8}, {"branch": 1, "at": "q = (0, 1/9, 0)", "equivalent_wavevectors": 2, "frequency_cm-1": 29, "speed_km_per_s": 4.3, "lifetime_ps": 700, "percent_of_heat": 2.6}], "heat_capacity_weighted_anharmonic_linewidth_percent_of_frequency": 0.36, "cubic_forces_at_classical_thermal_displacements_percent_of_harmonic": 13, "four_phonon_percent_of_heat_carrying_phonons_scattering": 3, "tunnelling_percent_of_conductivity": 0}, "structure": {"cell": {"a": 9.76, "b": 5.612, "c": 5.199}, "sites": [["In", "4a", 0, 0.178, 0], ["Al", "8b", 0.1717, 0.3368, 0.4945], ["N", "4a", 0, 0.2014, 0.5799], ["N", "8b", 0.185, 0.3514, 0.13]], "relaxed_in": "r²SCAN", "starting_structure": "a calculated one from the Materials Project"}, "ground_state": {"method": "r²SCAN", "program": "dft", "energy_above_hull_meV_per_atom": 8, "magnetic_order": "none"}, "notes_on_the_results": {"notes": ["The conductivity would be 3% higher without four-phonon scattering, and 1% lower in the relaxation-time approximation.", "Our own correction for the longest sound waves, which phono3py's mesh samples poorly, gives 19% of the conductivity.", "By the fitted force constants, the lowest optical mode at Γ is 132 cm⁻¹, moving the atoms mostly along a, with 87% of its kinetic energy on In; and the lowest mode of the waves that double the cell, at q = (0, 0, 1/2), is 99 cm⁻¹, with 84% of its kinetic energy on In.", "A separate calculation of its harmonic spectrum, by frozen waves, found no imaginary mode at its own wavevectors."]}, "run_times": {"this_property": ["Drawing of randomly displaced supercells: 2 s on 4 vCPUs (Intel Xeon).", "r²SCAN single point, 86 runs: from 6 s (36 atoms, 9 k-points) to 33 s (36 atoms, 12 k-points) on 4 vCPUs, summing to 16 min.", "r²SCAN single point, 35 runs: from 4 s to 11 s (both of those: 48 atoms, 12 k-points) on 16 vCPUs (AMD EPYC), summing to 3.9 min.", "r²SCAN single point (60 atoms, 12 k-points): 3 s on one H100 GPU.", "r²SCAN DFPT permittivity and Born charges with their ground state (12 atoms, 120 k-points, further k-points of its own for the field's response): 8 s on 16 vCPUs (AMD EPYC).", "phono3py and FourPhonon, phonon Boltzmann transport with three-phonon scattering and randomly sampled four-phonon processes, after a fit of force constants to given forces (12 atoms, 810 three-phonon q-points): 4.4 min on 16 vCPUs (AMD EPYC).", "Together these used 3.3 vCPU-hours and 3 s of an H100."]}}